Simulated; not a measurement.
{"material": "Hf₂Au on AlSb(001)", "family": "metallic compounds on III–V and II–VI semiconductors", "design": {"semiconductor": "AlSb", "face": "(001)", "contact": "Hf2Au"}, "name": "Hf₂Au on AlSb(001)", "semiconductor": "AlSb", "semiconductor_face": "(001)", "contact": "Hf2Au", "contact_structure": "relaxed from COD 1510176", "contact_space_group": "I4/mmm", "spin": "none, so any magnetic order is left out", "terminating_element": null, "segregated_element": null, "method": "Periodic cells of alternating semiconductor and contact, each with two interfaces and its own orientation of the contact, which takes the strain. The learned potential PET-MAD chose each cell's endings and arrangement. Our DFT code then relaxed all but the semiconductor's middle in r²SCAN (PAW, 480 eV). A barrier joins r²SCAN's Fermi level to the bulk's HSE06 band edges through the electrostatic potential in that middle, with spin–orbit coupling in the valence edge. It and the interface energy are means of the cell's two interfaces. The interface energy is against the bulk semiconductor and the strained contact, whose strain energy is the learned potential's, at the chemical potentials given, which are in the middle of any range that is left free, and against the pure element for any added atoms. That with no reservoir has each cell at the potentials that favour it least, of those that the two crystals allow. A relaxation has settled once its forces are under 0.12 eV/Å and the next step promises under 0.03 eV, or once they are under 0.35 eV/Å and two steps have gained under 0.03 eV.", "check_against_measurements": {"summary": "This method failed its comparison with measurements on such contacts. Against 47 published barriers of cleanly laid contacts on III–V crystals, nearly all pure metals and two on an antimony-covered face, it was 0.30 eV off (root mean square), and 0.19 eV too low on average. The difference between two contacts on one crystal was 0.22 eV off, which is worse than the 0.17 eV of predicting none, though the difference between two semiconductors under one metal did beat that. These compounds, the ordered alloys and interface energies are unchecked. So these values are this method's, and aren't known to be a real contact's.", "properties": {}}, "notes": ["every interface is clean and at 0 K; the search lets the outer 3 to 4 Å of each crystal mix, which for a reactive metal can take up most or all of the contact, as that may be only 11 Å thick", "the search is short and can miss the lowest arrangement, and the barriers have no image lowering or band bending", "the k-mesh is shifted to leave out the zone's centre, so states at a band's very edge aren't sampled; a negative barrier means that the Fermi level lies in the band, and its size is rough", "VASP supplied the band edges' small steps from the k-mesh to the true extrema, and the spin–orbit shift"], "caution": "Some of these results are doubtful; see the notes after them.", "electron_barrier_eV": 0.88, "hole_barrier_eV": 0.69, "hse06_band_gap_eV": 1.57, "interface_energy_J_per_m2": 0.76, "interface_energy_with_no_reservoir_J_per_m2": 0.96, "values_are": "means over the cells", "cells_without_a_result": 0, "barrier_standard_error_eV": 0.09, "barrier_standard_error_is": "from these cells' scatter", "chemical_potentials_against_the_elements_eV": {"Al": -0.27, "Sb": -0.27, "Hf": -0.35, "Au": -0.69}, "cells": [{"contact_face": "(001)", "contact_strains_percent": [-4.3, -4.3], "area_angstrom2": 38.2, "formula": "Al16Au8Hf20Sb18", "electron_barrier_eV": 0.76, "hole_barrier_eV": 0.82, "interface_energy_J_per_m2": 0.52, "k_mesh": [4, 4, 1], "largest_force_eV_per_angstrom": 0.056, "relaxation_settled": true, "thickest_mixed_layer_angstrom": 0.0, "contact_atoms": 28, "contact_atoms_over_3.6_angstrom_from_the_semiconductors": 20, "structure_from_the_learned_potential": {"lattice_angstrom": [[4.37, 4.37, 0.0], [-4.37, 4.37, 0.0], [2.199, 2.182, 40.627]], "species": ["Au", "Au", "Au", "Au", "Hf", "Hf", "Hf", "Hf", "Al", "Al", "Sb", "Sb", "Sb", "Sb", "Al", "Al", "Sb", "Sb", "Al", "Al", "Sb", "Sb", "Al", "Al", "Sb", "Sb", "Al", "Al", "Sb", "Sb", "Al", "Al", "Sb", "Sb", "Al", "Al", "Sb", "Sb", "Al", "Al", "Sb", "Sb", "Hf", "Hf", "Hf", "Hf", "Hf", "Hf", "Hf", "Hf", "Au", "Au", "Au", "Au", "Hf", "Hf", "Hf", "Hf", "Hf", "Hf", "Hf", "Hf"], "cartesian_positions_angstrom": [[0.004, 6.555, -16.645], [-0.005, 2.185, -16.644], [2.184, 4.377, -16.627], [-2.186, 4.364, -16.627], [2.181, 2.187, -14.673], [-0.004, 4.372, -14.63], [4.367, 4.372, -14.631], [-2.189, 2.188, -14.614], [2.183, 4.394, -12.619], [-2.188, 4.351, -12.617], [0.074, 2.186, -12.511], [-0.084, 6.558, -12.51], [2.182, 5.053, -9.98], [-2.186, 3.698, -9.977], [4.366, 4.372, -8.534], [-0.002, 4.371, -8.535], [0.058, 2.187, -6.968], [-0.056, 6.556, -6.968], [-2.185, 2.185, -5.408], [2.185, 2.185, -5.408], [-2.185, 4.37, -3.863], [2.185, 4.37, -3.863], [0.0, 0.0, -2.318], [0.0, 4.37, -2.318], [0.0, 2.185, -0.772], [0.0, 6.555, -0.772], [2.185, 6.555, 0.772], [2.185, 2.185, 0.772], [-2.185, 4.37, 2.318], [2.185, 4.37, 2.318], [0.0, 0.0, 3.863], [0.0, 4.37, 3.863], [0.0, 2.185, 5.408], [0.0, 6.555, 5.408], [-2.186, 2.184, 6.944], [2.184, 2.183, 6.944], [2.186, 4.368, 8.493], [-2.184, 4.368, 8.494], [0.0, 4.367, 10.008], [-4.37, 4.367, 10.007], [0.005, 6.551, 11.583], [0.005, 2.181, 11.583], [0.005, 4.367, 13.686], [-4.365, 4.367, 13.686], [-2.182, 2.183, 13.713], [-2.182, 6.553, 13.713], [-2.177, 4.365, 15.774], [2.192, 4.365, 15.774], [0.007, 2.18, 15.863], [0.007, 6.55, 15.863], [-2.175, 2.181, 17.822], [-4.36, 4.366, 17.822], [0.01, 4.366, 17.823], [-2.175, 6.551, 17.823], [0.011, 2.181, 19.842], [-2.175, 4.366, 19.838], [2.197, 4.366, 19.837], [0.011, 6.552, 19.842], [-2.174, 2.18, 21.978], [-4.359, 4.366, 21.977], [0.012, 4.366, 21.972], [-2.174, 6.551, 21.978]]}, "structure_relaxed_in_r2scan": {"lattice_angstrom": [[4.37, 4.37, 0.0], [-4.37, 4.37, 0.0], [2.2, 2.179, 40.753]], "species": ["Au", "Au", "Au", "Au", "Hf", "Hf", "Hf", "Hf", "Al", "Al", "Sb", "Sb", "Sb", "Sb", "Al", "Al", "Sb", "Sb", "Al", "Al", "Sb", "Sb", "Al", "Al", "Sb", "Sb", "Al", "Al", "Sb", "Sb", "Al", "Al", "Sb", "Sb", "Al", "Al", "Sb", "Sb", "Al", "Al", "Sb", "Sb", "Hf", "Hf", "Hf", "Hf", "Hf", "Hf", "Hf", "Hf", "Au", "Au", "Au", "Au", "Hf", "Hf", "Hf", "Hf", "Hf", "Hf", "Hf", "Hf"], "cartesian_positions_angstrom": [[0.005, 6.557, -16.675], [-0.016, 2.187, -16.676], [2.18, 4.377, -16.614], [-2.19, 4.367, -16.614], [2.18, 2.187, -14.676], [-0.005, 4.372, -14.627], [4.365, 4.372, -14.627], [-2.19, 2.187, -14.624], [2.18, 4.4, -12.596], [-2.19, 4.344, -12.596], [0.099, 2.187, -12.454], [-0.109, 6.557, -12.454], [2.182, 5.058, -9.942], [-2.188, 3.688, -9.942], [4.367, 4.371, -8.512], [-0.002, 4.371, -8.512], [0.055, 2.186, -6.947], [-0.056, 6.556, -6.947], [-2.185, 2.185, -5.408], [2.185, 2.185, -5.408], [-2.185, 4.37, -3.863], [2.185, 4.37, -3.863], [0.0, 0.0, -2.318], [0.0, 4.37, -2.318], [0.0, 2.185, -0.772], [0.0, 6.555, -0.772], [2.185, 6.555, 0.772], [2.185, 2.185, 0.772], [-2.185, 4.37, 2.318], [2.185, 4.37, 2.318], [0.0, 0.0, 3.863], [0.0, 4.37, 3.863], [0.0, 2.185, 5.408], [0.0, 6.555, 5.408], [-2.185, 2.184, 6.933], [2.185, 2.184, 6.933], [2.188, 4.369, 8.463], [-2.183, 4.369, 8.463], [0.003, 4.367, 9.971], [-4.367, 4.367, 9.972], [0.007, 6.55, 11.529], [0.007, 2.183, 11.529], [0.008, 4.366, 13.688], [-4.362, 4.366, 13.689], [-2.177, 2.181, 13.682], [-2.177, 6.551, 13.682], [-2.175, 4.366, 15.792], [2.192, 4.366, 15.792], [0.008, 2.176, 15.813], [0.008, 6.556, 15.813], [-2.176, 2.181, 17.897], [-4.361, 4.365, 17.867], [0.009, 4.366, 17.855], [-2.176, 6.55, 17.897], [0.009, 2.182, 19.916], [-2.178, 4.365, 19.907], [2.197, 4.365, 19.907], [0.009, 6.548, 19.916], [-2.175, 2.18, 22.05], [-4.36, 4.365, 22.041], [0.01, 4.365, 22.038], [-2.175, 6.55, 22.05]]}}, {"contact_face": "(001)", "contact_strains_percent": [0.9, 0.9], "area_angstrom2": 95.5, "formula": "Al39Au18Hf36Sb43", "electron_barrier_eV": 1.16, "hole_barrier_eV": 0.41, "interface_energy_J_per_m2": 0.85, "rough_electron_barriers_at_the_semiconductors_upper_and_lower_faces_from_the_field_in_its_middle_eV": [1.24, 1.08], "k_mesh": [4, 4, 1], "largest_force_eV_per_angstrom": 0.046, "relaxation_settled": true, "thickest_mixed_layer_angstrom": 0.2, "contact_atoms": 54, "contact_atoms_over_3.6_angstrom_from_the_semiconductors": 27, "structure_from_the_learned_potential": {"lattice_angstrom": [[4.37, 8.74, 0.0], [-8.74, 4.37, 0.0], [-5.63, -0.516, 36.676]], "species": ["Hf", "Hf", "Hf", "Hf", "Hf", "Hf", "Hf", "Hf", "Hf", "Au", "Au", "Au", "Au", "Sb", "Sb", "Sb", "Sb", "Sb", "Al", "Al", "Al", "Al", "Al", "Sb", "Sb", "Sb", "Sb", "Sb", "Al", "Al", "Al", "Al", "Al", "Sb", "Sb", "Sb", "Sb", "Sb", "Al", "Al", "Al", "Al", "Al", "Sb", "Sb", "Sb", "Sb", "Sb", "Al", "Al", "Al", "Al", "Al", "Sb", "Sb", "Sb", "Sb", "Sb", "Al", "Al", "Al", "Al", "Al", "Sb", "Sb", "Sb", "Sb", "Sb", "Al", "Al", "Al", "Al", "Al", "Sb", "Sb", "Sb", "Sb", "Sb", "Al", "Al", "Al", "Al", "Al", "Sb", "Sb", "Sb", "Sb", "Sb", "Al", "Al", "Al", "Al", "Sb", "Au", "Sb", "Sb", "Au", "Au", "Au", "Au", "Hf", "Hf", "Hf", "Hf", "Hf", "Hf", "Hf", "Hf", "Hf", "Hf", "Hf", "Hf", "Hf", "Hf", "Hf", "Hf", "Hf", "Hf", "Au", "Au", "Au", "Au", "Au", "Au", "Au", "Au", "Au", "Hf", "Hf", "Hf", "Hf", "Hf", "Hf", "Hf", "Hf", "Hf"], "cartesian_positions_angstrom": [[-5.99, 5.698, -15.74], [-0.171, 2.783, -15.696], [-3.138, 4.281, -15.675], [-4.519, 8.564, -15.631], [-1.699, 7.154, -15.588], [1.277, 5.746, -15.561], [-3.095, 11.552, -15.574], [-0.162, 10.005, -15.513], [2.736, 8.599, -15.482], [-6.77, 7.848, -13.959], [-0.927, 4.898, -13.974], [-5.311, 3.495, -13.895], [-2.336, 9.506, -13.79], [-2.318, 2.198, -13.656], [-5.164, 10.633, -13.559], [-8.069, 5.106, -13.532], [-4.122, 6.349, -13.387], [0.083, 7.474, -13.149], [-2.081, 6.55, -11.638], [-6.429, 6.427, -11.685], [-1.353, 10.906, -11.575], [2.041, 6.633, -11.446], [-3.138, 2.182, -11.149], [-2.214, 8.764, -10.119], [2.099, 4.3, -10.13], [-6.484, 4.306, -10.054], [-2.184, 4.412, -10.027], [2.23, 8.769, -9.925], [-4.412, 8.766, -8.582], [-0.041, 8.706, -8.494], [-0.017, 4.332, -8.491], [-4.353, 4.437, -8.46], [-8.661, 4.371, -8.484], [-4.369, 2.191, -6.974], [-4.374, 6.623, -6.955], [-4.37, 10.912, -6.974], [0.01, 2.172, -6.942], [-0.005, 6.528, -6.952], [2.185, 6.555, -5.408], [-2.185, 2.185, -5.408], [-2.185, 6.555, -5.408], [-2.185, 10.925, -5.408], [-6.555, 6.555, -5.408], [2.185, 8.74, -3.863], [-2.185, 4.37, -3.863], [-2.185, 8.74, -3.863], [-6.555, 4.37, -3.863], [2.185, 4.37, -3.863], [-4.37, 8.74, -2.318], [0.0, 0.0, -2.318], [0.0, 4.37, -2.318], [0.0, 8.74, -2.318], [-4.37, 4.37, -2.318], [-4.37, 10.925, -0.772], [0.0, 2.185, -0.772], [0.0, 6.555, -0.772], [-4.37, 2.185, -0.772], [-4.37, 6.555, -0.772], [-2.185, 6.555, 0.772], [-2.185, 10.925, 0.772], [-6.555, 6.555, 0.772], [2.185, 6.555, 0.772], [-2.185, 2.185, 0.772], [-2.185, 8.74, 2.318], [-6.555, 4.37, 2.318], [2.185, 4.37, 2.318], [2.185, 8.74, 2.318], [-2.185, 4.37, 2.318], [0.0, 4.37, 3.863], [0.0, 8.74, 3.863], [-4.37, 4.37, 3.863], [-4.37, 8.74, 3.863], [-4.37, 13.11, 3.863], [0.0, 6.555, 5.408], [-4.37, 2.185, 5.408], [-4.37, 6.555, 5.408], [-4.37, 10.925, 5.408], [0.0, 2.185, 5.408], [-6.586, 6.624, 6.939], [2.162, 6.535, 6.947], [-2.206, 2.161, 7.06], [-2.159, 6.474, 6.93], [-2.153, 10.896, 6.943], [-1.938, 8.671, 8.43], [-6.439, 4.411, 8.398], [1.904, 8.628, 8.503], [1.989, 4.379, 8.581], [-2.147, 4.431, 8.633], [-4.294, 8.515, 9.574], [4.296, 8.552, 9.552], [-4.352, 5.108, 10.091], [0.803, 4.53, 11.157], [-3.83, 10.681, 11.138], [-1.723, 5.584, 11.266], [-0.626, 1.755, 11.308], [-0.627, 8.816, 11.262], [-5.096, 7.212, 11.561], [2.056, 7.267, 11.514], [-6.54, 4.546, 11.591], [-3.62, 2.962, 11.592], [-2.887, 8.08, 13.147], [-1.484, 10.999, 13.207], [-5.84, 9.578, 13.255], [0.013, 6.584, 13.27], [-4.294, 5.128, 13.277], [-4.405, 12.539, 13.334], [-1.395, 3.725, 13.363], [1.531, 9.55, 13.33], [-7.286, 6.702, 13.379], [-2.177, 5.952, 15.298], [0.764, 4.486, 15.354], [-5.02, 7.382, 15.243], [-3.651, 2.962, 15.328], [-0.716, 1.55, 15.431], [-6.516, 4.418, 15.306], [-0.744, 8.837, 15.252], [2.192, 7.377, 15.351], [-3.602, 10.262, 15.278], [-4.353, 5.217, 17.146], [-1.466, 3.822, 17.162], [-7.145, 6.656, 17.094], [-1.457, 11.004, 17.254], [1.394, 9.513, 17.255], [-4.322, 12.397, 17.194], [-2.912, 8.094, 17.166], [-0.01, 6.668, 17.163], [-5.767, 9.524, 17.14], [-2.175, 5.943, 19.055], [0.771, 4.459, 19.05], [-5.076, 7.374, 19.095], [-3.618, 3.056, 19.021], [-0.687, 1.565, 18.94], [-6.532, 4.498, 19.038], [-0.766, 8.787, 19.037], [2.201, 7.296, 19.044], [-3.649, 10.232, 19.051]]}, "structure_relaxed_in_r2scan": {"lattice_angstrom": [[4.37, 8.74, 0.0], [-8.74, 4.37, 0.0], [-5.592, -0.519, 36.656]], "species": ["Hf", "Hf", "Hf", "Hf", "Hf", "Hf", "Hf", "Hf", "Hf", "Au", "Au", "Au", "Au", "Sb", "Sb", "Sb", "Sb", "Sb", "Al", "Al", "Al", "Al", "Al", "Sb", "Sb", "Sb", "Sb", "Sb", "Al", "Al", "Al", "Al", "Al", "Sb", "Sb", "Sb", "Sb", "Sb", "Al", "Al", "Al", "Al", "Al", "Sb", "Sb", "Sb", "Sb", "Sb", "Al", "Al", "Al", "Al", "Al", "Sb", "Sb", "Sb", "Sb", "Sb", "Al", "Al", "Al", "Al", "Al", "Sb", "Sb", "Sb", "Sb", "Sb", "Al", "Al", "Al", "Al", "Al", "Sb", "Sb", "Sb", "Sb", "Sb", "Al", "Al", "Al", "Al", "Al", "Sb", "Sb", "Sb", "Sb", "Sb", "Al", "Al", "Al", "Al", "Sb", "Au", "Sb", "Sb", "Au", "Au", "Au", "Au", "Hf", "Hf", "Hf", "Hf", "Hf", "Hf", "Hf", "Hf", "Hf", "Hf", "Hf", "Hf", "Hf", "Hf", "Hf", "Hf", "Hf", "Hf", "Au", "Au", "Au", "Au", "Au", "Au", "Au", "Au", "Au", "Hf", "Hf", "Hf", "Hf", "Hf", "Hf", "Hf", "Hf", "Hf"], "cartesian_positions_angstrom": [[-6.041, 5.722, -15.684], [-0.211, 2.826, -15.653], [-3.186, 4.33, -15.628], [-4.581, 8.537, -15.578], [-1.729, 7.141, -15.559], [1.191, 5.706, -15.56], [-3.136, 11.576, -15.506], [-0.232, 9.999, -15.475], [2.658, 8.602, -15.449], [-6.834, 7.83, -13.925], [-0.973, 4.956, -13.886], [-5.357, 3.498, -13.913], [-2.363, 9.515, -13.813], [-2.409, 2.195, -13.723], [-5.233, 10.632, -13.618], [-8.138, 5.07, -13.484], [-4.137, 6.364, -13.315], [0.118, 7.575, -13.146], [-2.011, 6.539, -11.651], [-6.465, 6.42, -11.693], [-1.307, 10.901, -11.61], [2.052, 6.636, -11.456], [-3.095, 2.151, -11.164], [-2.179, 8.755, -10.134], [2.124, 4.304, -10.139], [-6.484, 4.286, -10.072], [-2.15, 4.386, -10.038], [2.256, 8.75, -9.907], [-4.381, 8.756, -8.583], [-0.019, 8.696, -8.484], [0.004, 4.325, -8.488], [-4.341, 4.428, -8.48], [-8.635, 4.365, -8.468], [-4.366, 2.189, -6.972], [-4.374, 6.608, -6.958], [-4.365, 10.903, -6.968], [0.014, 2.169, -6.933], [-0.002, 6.518, -6.944], [2.185, 6.555, -5.408], [-2.185, 2.185, -5.408], [-2.185, 6.555, -5.408], [-2.185, 10.925, -5.408], [-6.555, 6.555, -5.408], [2.185, 8.74, -3.863], [-2.185, 4.37, -3.863], [-2.185, 8.74, -3.863], [-6.555, 4.37, -3.863], [2.185, 4.37, -3.863], [-4.37, 8.74, -2.318], [0.0, 0.0, -2.318], [0.0, 4.37, -2.318], [0.0, 8.74, -2.318], [-4.37, 4.37, -2.318], [-4.37, 10.925, -0.772], [0.0, 2.185, -0.772], [0.0, 6.555, -0.772], [-4.37, 2.185, -0.772], [-4.37, 6.555, -0.772], [-2.185, 6.555, 0.772], [-2.185, 10.925, 0.772], [-6.555, 6.555, 0.772], [2.185, 6.555, 0.772], [-2.185, 2.185, 0.772], [-2.185, 8.74, 2.318], [-6.555, 4.37, 2.318], [2.185, 4.37, 2.318], [2.185, 8.74, 2.318], [-2.185, 4.37, 2.318], [0.0, 4.37, 3.863], [0.0, 8.74, 3.863], [-4.37, 4.37, 3.863], [-4.37, 8.74, 3.863], [-4.37, 13.11, 3.863], [0.0, 6.555, 5.408], [-4.37, 2.185, 5.408], [-4.37, 6.555, 5.408], [-4.37, 10.925, 5.408], [0.0, 2.185, 5.408], [-6.585, 6.617, 6.935], [2.168, 6.562, 6.935], [-2.187, 2.144, 7.063], [-2.158, 6.523, 6.924], [-2.155, 10.882, 6.958], [-1.871, 8.68, 8.454], [-6.426, 4.418, 8.431], [1.92, 8.62, 8.545], [2.0, 4.39, 8.545], [-2.106, 4.468, 8.595], [-4.272, 8.477, 9.513], [4.307, 8.515, 9.643], [-4.308, 5.112, 10.085], [0.807, 4.526, 11.07], [-3.8, 10.612, 11.166], [-1.731, 5.506, 11.245], [-0.673, 1.841, 11.239], [-0.719, 8.813, 11.406], [-5.119, 7.242, 11.537], [2.074, 7.19, 11.409], [-6.572, 4.559, 11.545], [-3.642, 3.019, 11.646], [-2.954, 8.073, 13.132], [-1.506, 11.03, 13.183], [-5.898, 9.564, 13.248], [0.015, 6.562, 13.21], [-4.33, 5.16, 13.289], [-4.431, 12.552, 13.305], [-1.395, 3.731, 13.39], [1.513, 9.544, 13.256], [-7.283, 6.719, 13.373], [-2.179, 5.965, 15.325], [0.757, 4.505, 15.386], [-5.052, 7.397, 15.274], [-3.669, 2.962, 15.323], [-0.741, 1.538, 15.428], [-6.545, 4.44, 15.327], [-0.746, 8.831, 15.201], [2.164, 7.382, 15.352], [-3.649, 10.281, 15.28], [-4.35, 5.214, 17.142], [-1.483, 3.829, 17.144], [-7.18, 6.679, 17.121], [-1.493, 10.976, 17.231], [1.371, 9.512, 17.256], [-4.35, 12.361, 17.189], [-2.916, 8.122, 17.202], [-0.028, 6.672, 17.221], [-5.774, 9.55, 17.201], [-2.188, 5.918, 19.081], [0.738, 4.466, 19.064], [-5.1, 7.361, 19.066], [-3.638, 3.042, 18.982], [-0.708, 1.572, 18.949], [-6.556, 4.482, 18.991], [-0.767, 8.811, 19.033], [2.181, 7.33, 19.06], [-3.661, 10.264, 19.085]]}}, {"contact_face": "(101)", "contact_strains_percent": [2.3, -4.5], "area_angstrom2": 57.3, "formula": "Al28Au15Hf27Sb26", "electron_barrier_eV": 0.79, "hole_barrier_eV": 0.78, "interface_energy_J_per_m2": 0.8, "k_mesh": [4, 4, 1], "largest_force_eV_per_angstrom": 0.051, "relaxation_settled": true, "thickest_mixed_layer_angstrom": 1.9, "contact_atoms": 42, "contact_atoms_over_3.6_angstrom_from_the_semiconductors": 23, "structure_from_the_learned_potential": {"lattice_angstrom": [[4.37, 4.37, 0.0], [-8.74, 4.37, 0.0], [1.175, 2.519, 41.423]], "species": ["Au", "Au", "Au", "Hf", "Hf", "Hf", "Hf", "Hf", "Hf", "Au", "Au", "Sb", "Sb", "Hf", "Al", "Al", "Al", "Sb", "Sb", "Sb", "Al", "Al", "Al", "Sb", "Sb", "Sb", "Al", "Al", "Al", "Sb", "Sb", "Sb", "Al", "Al", "Al", "Sb", "Sb", "Sb", "Al", "Al", "Al", "Sb", "Sb", "Sb", "Al", "Al", "Al", "Sb", "Sb", "Sb", "Al", "Al", "Al", "Sb", "Sb", "Sb", "Al", "Al", "Al", "Sb", "Sb", "Sb", "Au", "Al", "Al", "Al", "Hf", "Hf", "Al", "Au", "Au", "Au", "Hf", "Hf", "Hf", "Hf", "Hf", "Hf", "Au", "Au", "Au", "Hf", "Hf", "Hf", "Hf", "Hf", "Hf", "Au", "Au", "Au", "Hf", "Hf", "Hf", "Hf", "Hf", "Hf"], "cartesian_positions_angstrom": [[0.043, 2.163, -16.97], [-2.872, 7.934, -16.875], [-1.418, 4.991, -16.888], [3.411, 4.112, -15.708], [-3.931, 5.504, -15.568], [-2.472, 2.554, -15.592], [-5.454, 2.892, -14.779], [0.56, 4.19, -14.822], [-6.703, 5.745, -14.649], [-2.024, 4.72, -13.678], [-0.482, 1.892, -13.462], [-4.819, 7.442, -13.09], [0.752, 6.168, -12.772], [-4.685, 4.609, -12.408], [-2.296, 6.792, -12.078], [1.472, 2.183, -11.73], [-1.479, 2.187, -11.117], [-2.201, 4.585, -10.14], [-6.551, 4.391, -10.098], [2.155, 4.241, -9.973], [-4.346, 4.382, -8.518], [-0.032, 4.437, -8.482], [-4.395, 8.666, -8.484], [-4.352, 6.525, -6.936], [-0.021, 2.181, -7.011], [-4.373, 2.22, -6.947], [-2.185, 2.185, -5.408], [-2.185, 6.555, -5.408], [2.185, 2.185, -5.408], [-2.185, 4.37, -3.863], [-6.555, 4.37, -3.863], [2.185, 4.37, -3.863], [-8.74, 4.37, -2.318], [0.0, 4.37, -2.318], [-4.37, 4.37, -2.318], [0.0, 2.185, -0.772], [-4.37, 2.185, -0.772], [-4.37, 6.555, -0.772], [-2.185, 6.555, 0.772], [-6.555, 6.555, 0.772], [-2.185, 2.185, 0.772], [-6.555, 4.37, 2.318], [2.185, 4.37, 2.318], [-2.185, 4.37, 2.318], [0.0, 4.37, 3.863], [-4.37, 4.37, 3.863], [0.0, 0.0, 3.863], [-4.37, 2.185, 5.408], [-4.37, 6.555, 5.408], [0.0, 2.185, 5.408], [-6.554, 6.607, 6.975], [-2.17, 2.146, 6.95], [-2.203, 6.53, 6.906], [-6.605, 4.339, 8.415], [-2.111, 4.359, 8.461], [2.311, 4.405, 8.605], [-4.364, 4.24, 9.829], [0.055, 4.455, 10.027], [-8.568, 4.405, 10.273], [-5.094, 6.304, 11.321], [-0.199, 6.63, 11.614], [-0.109, 2.382, 11.742], [-2.89, 7.764, 12.375], [-2.385, 2.737, 13.367], [3.48, 4.292, 13.464], [-3.833, 5.473, 13.567], [0.52, 4.518, 13.747], [-6.738, 5.83, 13.806], [-5.461, 2.931, 14.314], [-1.942, 4.753, 15.087], [-3.564, 7.693, 15.275], [-0.533, 1.944, 15.268], [2.404, 3.547, 16.046], [-3.358, 2.089, 16.079], [-4.827, 5.011, 16.141], [-7.56, 5.371, 17.279], [-0.285, 3.938, 17.286], [-1.743, 6.805, 17.292], [-3.035, 4.1, 18.149], [-4.51, 7.074, 18.15], [-1.581, 1.192, 18.138], [0.276, 6.044, 19.433], [-5.558, 4.586, 19.434], [1.732, 3.124, 19.429], [-1.132, 3.401, 20.314], [-2.6, 6.32, 20.32], [0.32, 0.479, 20.321], [-3.665, 3.879, 21.597], [-5.113, 6.766, 21.651], [2.183, 5.31, 21.59], [-0.578, 5.537, 22.451], [-6.412, 4.068, 22.471], [0.878, 2.607, 22.439], [-1.84, 3.005, 23.632], [-3.286, 5.903, 23.681], [3.976, 4.443, 23.702]]}, "structure_relaxed_in_r2scan": {"lattice_angstrom": [[4.37, 4.37, 0.0], [-8.74, 4.37, 0.0], [1.271, 2.601, 41.348]], "species": ["Au", "Au", "Au", "Hf", "Hf", "Hf", "Hf", "Hf", "Hf", "Au", "Au", "Sb", "Sb", "Hf", "Al", "Al", "Al", "Sb", "Sb", "Sb", "Al", "Al", "Al", "Sb", "Sb", "Sb", "Al", "Al", "Al", "Sb", "Sb", "Sb", "Al", "Al", "Al", "Sb", "Sb", "Sb", "Al", "Al", "Al", "Sb", "Sb", "Sb", "Al", "Al", "Al", "Sb", "Sb", "Sb", "Al", "Al", "Al", "Sb", "Sb", "Sb", "Al", "Al", "Al", "Sb", "Sb", "Sb", "Au", "Al", "Al", "Al", "Hf", "Hf", "Al", "Au", "Au", "Au", "Hf", "Hf", "Hf", "Hf", "Hf", "Hf", "Au", "Au", "Au", "Hf", "Hf", "Hf", "Hf", "Hf", "Hf", "Au", "Au", "Au", "Hf", "Hf", "Hf", "Hf", "Hf", "Hf"], "cartesian_positions_angstrom": [[0.012, 2.189, -16.859], [-2.856, 7.951, -16.868], [-1.432, 4.978, -16.884], [3.408, 4.096, -15.701], [-3.931, 5.482, -15.571], [-2.496, 2.59, -15.565], [-5.541, 2.86, -14.752], [0.559, 4.181, -14.75], [-6.715, 5.736, -14.618], [-2.028, 4.673, -13.596], [-0.538, 1.896, -13.48], [-4.738, 7.461, -13.096], [0.682, 6.17, -12.74], [-4.724, 4.603, -12.438], [-2.285, 6.788, -12.048], [1.532, 2.136, -11.805], [-1.534, 2.222, -11.158], [-2.178, 4.621, -10.111], [-6.537, 4.426, -10.067], [2.16, 4.232, -10.011], [-4.336, 4.392, -8.516], [-0.005, 4.443, -8.481], [-4.399, 8.661, -8.494], [-4.355, 6.53, -6.924], [-0.016, 2.178, -7.0], [-4.363, 2.228, -6.94], [-2.185, 2.185, -5.408], [-2.185, 6.555, -5.408], [2.185, 2.185, -5.408], [-2.185, 4.37, -3.863], [-6.555, 4.37, -3.863], [2.185, 4.37, -3.863], [-8.74, 4.37, -2.318], [0.0, 4.37, -2.318], [-4.37, 4.37, -2.318], [0.0, 2.185, -0.772], [-4.37, 2.185, -0.772], [-4.37, 6.555, -0.772], [-2.185, 6.555, 0.772], [-6.555, 6.555, 0.772], [-2.185, 2.185, 0.772], [-6.555, 4.37, 2.318], [2.185, 4.37, 2.318], [-2.185, 4.37, 2.318], [0.0, 4.37, 3.863], [-4.37, 4.37, 3.863], [0.0, 0.0, 3.863], [-4.37, 2.185, 5.408], [-4.37, 6.555, 5.408], [0.0, 2.185, 5.408], [-6.552, 6.588, 6.981], [-2.18, 2.147, 6.958], [-2.2, 6.533, 6.917], [-6.606, 4.334, 8.437], [-2.138, 4.357, 8.465], [2.29, 4.393, 8.595], [-4.372, 4.246, 9.879], [0.028, 4.388, 10.035], [-8.599, 4.341, 10.275], [-5.149, 6.312, 11.354], [-0.187, 6.583, 11.601], [-0.16, 2.327, 11.796], [-2.857, 7.766, 12.368], [-2.437, 2.672, 13.414], [3.432, 4.241, 13.44], [-3.832, 5.576, 13.618], [0.457, 4.514, 13.827], [-6.765, 5.823, 13.847], [-5.443, 2.87, 14.3], [-2.0, 4.699, 15.119], [-3.511, 7.792, 15.263], [-0.547, 1.851, 15.291], [2.449, 3.554, 16.077], [-3.359, 2.116, 16.133], [-4.858, 4.987, 16.162], [-7.549, 5.382, 17.31], [-0.261, 3.913, 17.26], [-1.769, 6.778, 17.271], [-2.948, 4.185, 18.117], [-4.468, 7.073, 18.126], [-1.532, 1.238, 18.188], [0.278, 6.06, 19.378], [-5.524, 4.59, 19.394], [1.757, 3.148, 19.409], [-1.111, 3.437, 20.325], [-2.576, 6.348, 20.338], [0.359, 0.509, 20.338], [-3.656, 3.849, 21.57], [-5.107, 6.771, 21.622], [2.2, 5.342, 21.538], [-0.527, 5.584, 22.429], [-6.363, 4.134, 22.458], [0.916, 2.666, 22.431], [-1.785, 3.043, 23.612], [-3.228, 5.938, 23.626], [4.026, 4.478, 23.644]]}}, {"contact_face": "(101)", "contact_strains_percent": [2.0, -4.3], "area_angstrom2": 76.4, "formula": "Al33Au18Hf35Sb32", "electron_barrier_eV": 0.82, "hole_barrier_eV": 0.76, "interface_energy_J_per_m2": 0.89, "rough_electron_barriers_at_the_semiconductors_upper_and_lower_faces_from_the_field_in_its_middle_eV": [1.1, 0.54], "k_mesh": [4, 2, 1], "largest_force_eV_per_angstrom": 0.113, "relaxation_settled": true, "thickest_mixed_layer_angstrom": 2.1, "contact_atoms": 53, "contact_atoms_over_3.6_angstrom_from_the_semiconductors": 29, "structure_from_the_learned_potential": {"lattice_angstrom": [[4.37, 4.37, 0.0], [-8.74, 8.74, 0.0], [2.345, -2.129, 37.983]], "species": ["Hf", "Hf", "Hf", "Hf", "Hf", "Hf", "Hf", "Hf", "Au", "Au", "Au", "Au", "Al", "Al", "Hf", "Hf", "Al", "Al", "Al", "Hf", "Sb", "Sb", "Sb", "Sb", "Al", "Al", "Al", "Al", "Sb", "Sb", "Sb", "Sb", "Al", "Al", "Al", "Al", "Sb", "Sb", "Sb", "Sb", "Al", "Al", "Al", "Al", "Sb", "Sb", "Sb", "Sb", "Al", "Al", "Al", "Al", "Sb", "Sb", "Sb", "Sb", "Al", "Al", "Al", "Al", "Sb", "Sb", "Sb", "Sb", "Al", "Al", "Al", "Al", "Sb", "Sb", "Sb", "Sb", "Al", "Al", "Al", "Sb", "Sb", "Al", "Sb", "Sb", "Au", "Au", "Hf", "Hf", "Hf", "Hf", "Hf", "Hf", "Hf", "Hf", "Au", "Au", "Au", "Au", "Hf", "Hf", "Hf", "Hf", "Hf", "Hf", "Hf", "Hf", "Au", "Au", "Au", "Au", "Hf", "Hf", "Hf", "Hf", "Hf", "Hf", "Hf", "Hf", "Au", "Au", "Au", "Au"], "cartesian_positions_angstrom": [[0.038, 8.217, -15.543], [-5.377, 11.455, -15.446], [-2.145, 6.082, -15.499], [-7.569, 9.295, -15.394], [2.707, 5.546, -14.47], [0.502, 3.364, -14.452], [-2.725, 8.821, -14.346], [-4.904, 6.655, -14.319], [-2.22, 3.997, -13.624], [-3.3, 11.503, -13.351], [-5.361, 9.369, -13.192], [-0.03, 6.075, -13.212], [-0.365, 8.646, -12.689], [2.675, 3.252, -12.674], [0.424, 1.075, -12.268], [-2.654, 6.566, -12.184], [2.078, 6.407, -11.729], [-0.029, 3.971, -11.686], [-5.778, 6.669, -11.631], [-4.342, 10.838, -10.739], [-2.237, 8.696, -10.208], [-2.453, 4.373, -10.157], [-6.591, 8.785, -10.021], [2.49, 4.28, -9.971], [-0.064, 4.355, -8.692], [-4.353, 8.732, -8.508], [-0.161, 8.712, -8.464], [-8.602, 8.776, -8.268], [0.013, 2.301, -6.953], [-0.011, 6.494, -7.011], [-4.381, 6.552, -6.976], [-4.357, 10.878, -6.915], [-2.185, 10.925, -5.408], [2.185, 2.185, -5.408], [-2.185, 2.185, -5.408], [-2.185, 6.555, -5.408], [-6.555, 8.74, -3.863], [2.185, 4.37, -3.863], [-2.185, 4.37, -3.863], [-2.185, 8.74, -3.863], [0.0, 8.74, -2.318], [-4.37, 8.74, -2.318], [0.0, 0.0, -2.318], [0.0, 4.37, -2.318], [-4.37, 6.555, -0.772], [-4.37, 10.925, -0.772], [0.0, 2.185, -0.772], [0.0, 6.555, -0.772], [-2.185, 2.185, 0.772], [-2.185, 6.555, 0.772], [-2.185, 10.925, 0.772], [2.185, 2.185, 0.772], [-2.185, 4.37, 2.318], [-2.185, 8.74, 2.318], [-6.555, 8.74, 2.318], [2.185, 4.37, 2.318], [0.0, 0.0, 3.863], [0.0, 4.37, 3.863], [-4.37, 4.37, 3.863], [-4.37, 8.74, 3.863], [0.0, 2.185, 5.408], [0.0, 6.555, 5.408], [-4.37, 6.555, 5.408], [-4.37, 10.925, 5.408], [-2.159, 11.006, 6.954], [2.192, 2.129, 6.97], [-2.22, 2.135, 6.943], [-2.175, 6.562, 6.962], [-2.502, 4.31, 8.423], [-1.946, 8.804, 8.462], [2.188, 4.324, 8.539], [-6.731, 8.77, 8.58], [-0.2, 3.836, 9.517], [-4.31, 9.024, 9.558], [-0.015, 8.696, 10.465], [0.389, 1.582, 10.98], [-3.858, 6.985, 11.213], [2.34, 4.502, 11.293], [-3.996, 10.484, 11.776], [-0.697, 4.828, 11.922], [1.285, 6.967, 12.071], [-6.312, 8.178, 12.082], [-1.358, 7.509, 13.08], [-6.593, 10.849, 13.249], [-4.451, 13.017, 13.294], [-3.427, 5.18, 13.246], [-1.936, 10.39, 14.006], [-4.165, 8.249, 14.035], [1.397, 4.92, 14.126], [-0.793, 2.747, 14.097], [-6.712, 8.656, 15.397], [0.883, 7.555, 15.296], [-1.312, 5.444, 15.327], [-4.519, 10.843, 15.406], [-1.905, 8.206, 16.129], [3.59, 4.904, 16.277], [-4.094, 6.027, 16.174], [1.404, 2.704, 16.251], [0.791, 5.497, 17.336], [-2.439, 10.934, 17.39], [-1.4, 3.323, 17.313], [-4.628, 8.748, 17.399], [-5.211, 11.514, 18.334], [0.195, 8.287, 18.217], [-7.398, 9.334, 18.353], [-1.985, 6.105, 18.237], [-2.402, 8.713, 19.473], [3.001, 5.481, 19.406], [-4.591, 6.524, 19.483], [0.82, 3.297, 19.411], [0.157, 6.152, 20.364], [-3.059, 11.546, 20.428], [-2.024, 3.956, 20.358], [-5.245, 9.366, 20.431], [2.94, 3.359, 21.483], [-0.282, 8.788, 21.64], [0.769, 1.168, 21.429], [-2.476, 6.593, 21.58]]}, "structure_relaxed_in_r2scan": {"lattice_angstrom": [[4.37, 4.37, 0.0], [-8.74, 8.74, 0.0], [2.366, -2.134, 38.026]], "species": ["Hf", "Hf", "Hf", "Hf", "Hf", "Hf", "Hf", "Hf", "Au", "Au", "Au", "Au", "Al", "Al", "Hf", "Hf", "Al", "Al", "Al", "Hf", "Sb", "Sb", "Sb", "Sb", "Al", "Al", "Al", "Al", "Sb", "Sb", "Sb", "Sb", "Al", "Al", "Al", "Al", "Sb", "Sb", "Sb", "Sb", "Al", "Al", "Al", "Al", "Sb", "Sb", "Sb", "Sb", "Al", "Al", "Al", "Al", "Sb", "Sb", "Sb", "Sb", "Al", "Al", "Al", "Al", "Sb", "Sb", "Sb", "Sb", "Al", "Al", "Al", "Al", "Sb", "Sb", "Sb", "Sb", "Al", "Al", "Al", "Sb", "Sb", "Al", "Sb", "Sb", "Au", "Au", "Hf", "Hf", "Hf", "Hf", "Hf", "Hf", "Hf", "Hf", "Au", "Au", "Au", "Au", "Hf", "Hf", "Hf", "Hf", "Hf", "Hf", "Hf", "Hf", "Au", "Au", "Au", "Au", "Hf", "Hf", "Hf", "Hf", "Hf", "Hf", "Hf", "Hf", "Au", "Au", "Au", "Au"], "cartesian_positions_angstrom": [[0.014, 8.217, -15.565], [-5.397, 11.448, -15.427], [-2.137, 6.066, -15.507], [-7.578, 9.274, -15.426], [2.677, 5.567, -14.491], [0.491, 3.37, -14.515], [-2.76, 8.829, -14.351], [-4.923, 6.651, -14.35], [-2.282, 3.989, -13.664], [-3.304, 11.52, -13.356], [-5.322, 9.419, -13.086], [-0.011, 6.093, -13.163], [-0.434, 8.612, -12.692], [2.697, 3.326, -12.654], [0.47, 1.105, -12.316], [-2.635, 6.605, -12.214], [2.139, 6.377, -11.724], [-0.104, 3.942, -11.78], [-5.788, 6.64, -11.612], [-4.277, 10.954, -10.606], [-2.232, 8.68, -10.164], [-2.376, 4.437, -10.134], [-6.499, 8.841, -10.057], [2.342, 4.262, -9.945], [-0.088, 4.334, -8.612], [-4.334, 8.722, -8.47], [-0.137, 8.694, -8.471], [-8.58, 8.753, -8.375], [-0.002, 2.225, -6.955], [-0.003, 6.492, -6.98], [-4.377, 6.532, -6.963], [-4.358, 10.907, -6.933], [-2.185, 10.925, -5.408], [2.185, 2.185, -5.408], [-2.185, 2.185, -5.408], [-2.185, 6.555, -5.408], [-6.555, 8.74, -3.863], [2.185, 4.37, -3.863], [-2.185, 4.37, -3.863], [-2.185, 8.74, -3.863], [0.0, 8.74, -2.318], [-4.37, 8.74, -2.318], [0.0, 0.0, -2.318], [0.0, 4.37, -2.318], [-4.37, 6.555, -0.772], [-4.37, 10.925, -0.772], [0.0, 2.185, -0.772], [0.0, 6.555, -0.772], [-2.185, 2.185, 0.772], [-2.185, 6.555, 0.772], [-2.185, 10.925, 0.772], [2.185, 2.185, 0.772], [-2.185, 4.37, 2.318], [-2.185, 8.74, 2.318], [-6.555, 8.74, 2.318], [2.185, 4.37, 2.318], [0.0, 0.0, 3.863], [0.0, 4.37, 3.863], [-4.37, 4.37, 3.863], [-4.37, 8.74, 3.863], [0.0, 2.185, 5.408], [0.0, 6.555, 5.408], [-4.37, 6.555, 5.408], [-4.37, 10.925, 5.408], [-2.165, 10.979, 6.96], [2.19, 2.153, 6.964], [-2.227, 2.156, 6.942], [-2.18, 6.578, 6.956], [-2.496, 4.342, 8.406], [-1.968, 8.793, 8.482], [2.16, 4.355, 8.521], [-6.712, 8.786, 8.557], [-0.215, 3.784, 9.515], [-4.314, 9.016, 9.628], [0.021, 8.636, 10.45], [0.498, 1.516, 10.872], [-3.929, 6.931, 11.237], [2.355, 4.487, 11.248], [-3.991, 10.492, 11.816], [-0.681, 4.779, 11.92], [1.297, 6.977, 12.13], [-6.283, 8.207, 12.195], [-1.306, 7.474, 13.109], [-6.634, 10.877, 13.22], [-4.491, 13.047, 13.277], [-3.372, 5.172, 13.265], [-1.901, 10.384, 14.005], [-4.138, 8.272, 14.054], [1.387, 4.931, 14.146], [-0.821, 2.762, 14.131], [-6.7, 8.64, 15.394], [0.864, 7.554, 15.31], [-1.293, 5.44, 15.376], [-4.504, 10.846, 15.388], [-1.902, 8.202, 16.168], [3.602, 4.89, 16.26], [-4.088, 6.031, 16.196], [1.42, 2.691, 16.247], [0.814, 5.484, 17.341], [-2.448, 10.943, 17.373], [-1.378, 3.309, 17.331], [-4.623, 8.755, 17.39], [-5.202, 11.503, 18.335], [0.212, 8.277, 18.219], [-7.387, 9.322, 18.363], [-1.968, 6.085, 18.254], [-2.396, 8.711, 19.48], [3.009, 5.478, 19.423], [-4.588, 6.522, 19.479], [0.824, 3.296, 19.422], [0.169, 6.144, 20.39], [-3.04, 11.528, 20.463], [-2.004, 3.947, 20.4], [-5.226, 9.343, 20.459], [2.947, 3.346, 21.494], [-0.278, 8.768, 21.683], [0.772, 1.159, 21.405], [-2.468, 6.607, 21.586]]}}], "notes_on_the_results": {"notes": ["in cells 1 and 2 the two interfaces together are rich in the semiconductor's anions, as the search could choose among a face's endings and add atoms; a real contact with fewer to draw on could have another barrier", "in 2 of its 4 cells the two crystals have mixed, so the interface isn't abrupt: the barrier there is that of the mixed layer found, and not of the contact's own crystal and face, and the interface energy includes the heat of that reaction, as far as this thin cell and short search let it go", "the search could add or remove atoms at the chemical potentials given, as if from a reservoir, and the interface energy includes what that gained; had the two crystals been their only source, with pure elements left over, the same cells would give 0.96 J/m², or less if those elements reacted in turn"]}, "run_times": ["structure search with the learned potential PET-MAD, 4 runs (62 to 136 atoms): 424 to 888 s each on 16 vCPUs (AMD EPYC).", "r²SCAN relaxation in our DFT code, 4 runs (62 to 136 atoms): 67 to 274 s each on 16 vCPUs (AMD EPYC).", "r²SCAN single point in our DFT code (62 atoms): 217 s on 16 vCPUs (AMD EPYC).", "r²SCAN single point in our DFT code (136 atoms): 258 s on 60 vCPUs (Intel Xeon).", "r²SCAN single point in our DFT code, 2 runs (96 to 118 atoms): 195 to 196 s each on 16 vCPUs (Intel Xeon)."]}